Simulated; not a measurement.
{"formula": "TiNI", "space_group": "Pmmn", "property": "Seebeck coefficient against doping and temperature", "of": {"carriers": "holes"}, "method": {"name": "Boltzmann equation at a constant relaxation time, on HSE06's bands with spin–orbit coupling", "program": "The DFT code and BoltzTraP2 26.3.1", "known_error": "In our tests on five undoped semimetals at 300 K, it had the wrong sign in two, and missed the measured coefficients by 8 to 79 μV/K, while it gave another, Fe₂VAl, a false gap of about 1 eV. In later tests with the DFT code on ScAs and WSi₂, whose bands overlap by over 1 eV, it had the right signs, and missed their small coefficients by up to 7 μV/K. In our tests on 16 doped crystals with gaps under 1 eV in r²SCAN, it missed 66 measured coefficients by 20 μV/K in the median, and nine in ten by under 70. Our tests had bands that were fitted to HSE06's levels at fewer k-points. Our checks add no k-points between the lines that a note describes, so a value can occasionally be off by several times what they show, above all where many bands cross near an edge, as in a supercell."}, "notes": ["The undoped values hang on the gap, and the coefficient above all on the assumption that electrons and holes have the same relaxation time. At 300 K they hold only for a perfect crystal, since a real one's defects can outnumber so few carriers.", "Each mass is that of one parabolic band with as many holes and the same conductivity or Seebeck coefficient. Those are of the holes alone, and count the undoped crystal's own among them.", "While one sign of carrier conducts, the coefficient depends on how the relaxation time changes with energy, and not on its length. The second set of values has scattering in proportion to the density of states, which in doped crystals missed measurements by more, nearly always falling short, and sometimes had the wrong sign.", "Doping only moves the Fermi level in the static crystal's bands, which is crude at 10²¹ per cm³. Phonon drag and polarons are left out, and whether the crystal can be so doped or so heated isn't calculated."], "caution": "Some of these results are doubtful; see the notes after them.", "values": {"net_doping_per_cm3": [1e+18, 1e+19, 1e+20, 1e+21], "seebeck_coefficient_microvolt_per_K": {"300 K": [376, 191, 71, 54], "600 K": [382, 298, 149, 97], "900 K": [82, 318, 227, 132]}, "seebeck_coefficient_with_scattering_by_density_of_states_microvolt_per_K": {"300 K": [318, 136, 22, 8], "600 K": [348, 216, 58, 9], "900 K": [61, 219, 102, 22]}, "seebeck_coefficient_by_axis_microvolt_per_K": {"a": {"300 K": [382, 197, 77, 57], "600 K": [421, 310, 162, 98], "900 K": [183, 354, 240, 131]}, "b": {"300 K": [358, 172, 44, 27], "600 K": [211, 252, 93, 126], "900 K": [-215, 131, 167, 184]}, "c": {"300 K": [377, 191, 64, 11], "600 K": [468, 284, 119, 34], "900 K": [431, 340, 169, 56]}}, "conductivity_over_relaxation_time_1e18_per_ohm_m_s": {"300 K": [0.09, 0.87, 7.2, 51], "600 K": [0.095, 0.77, 6.8, 50], "900 K": [0.42, 0.78, 6.2, 49]}, "conductivity_over_relaxation_time_by_axis_1e18_per_ohm_m_s": {"a": {"300 K": [0.18, 1.8, 17, 140], "600 K": [0.2, 1.7, 16, 140], "900 K": [0.85, 1.8, 15, 130]}, "b": {"300 K": [0.06, 0.55, 3.2, 5.4], "600 K": [0.058, 0.4, 2.6, 7.6], "900 K": [0.36, 0.38, 2.1, 10]}, "c": {"300 K": [0.025, 0.25, 2.0, 6.2], "600 K": [0.024, 0.21, 1.7, 5.7], "900 K": [0.058, 0.17, 1.3, 5.3]}}, "undoped_seebeck_coefficient_microvolt_per_K": {"300 K": 24, "600 K": 11, "900 K": 21}, "undoped_seebeck_coefficient_with_scattering_by_density_of_states_microvolt_per_K": {"300 K": 446, "600 K": 132, "900 K": 13}, "undoped_seebeck_coefficient_by_axis_microvolt_per_K": {"a": {"300 K": 164, "600 K": 118, "900 K": 125}, "b": {"300 K": -354, "600 K": -278, "900 K": -255}, "c": {"300 K": 942, "600 K": 565, "900 K": 444}}, "undoped_conductivity_over_relaxation_time_1e18_per_ohm_m_s": {"300 K": 0.00023, "600 K": 0.053, "900 K": 0.42}, "undoped_conductivity_over_relaxation_time_by_axis_1e18_per_ohm_m_s": {"a": {"300 K": 0.00041, "600 K": 0.1, "900 K": 0.81}, "b": {"300 K": 0.00024, "600 K": 0.052, "900 K": 0.38}, "c": {"300 K": 3.4e-05, "600 K": 0.0075, "900 K": 0.05}}, "undoped_carriers_of_each_sign_per_cm3": {"300 K": 1300000000000000.0, "600 K": 3.5e+17, "900 K": 3.1e+18}, "fermi_level_below_the_valence_band_top_eV": {"300 K": [-0.05, 0.03, 0.16, 0.42], "600 K": [-0.15, -0.03, 0.13, 0.4], "900 K": [-0.2, -0.11, 0.08, 0.37]}, "conductivity_mass_in_electron_masses": {"300 K": [0.31, 0.32, 0.39, 0.55], "600 K": [0.36, 0.37, 0.42, 0.56], "900 K": [0.42, 0.42, 0.46, 0.58]}, "seebeck_mass_in_electron_masses": {"300 K": [0.4, 0.41, 0.52, 1.8], "600 K": [0.49, 0.51, 0.65, 1.7], "900 K": [0.7, 0.72, 0.87, 1.7]}, "highest_power_factor_over_relaxation_time_1e10_W_per_m_K2_s": {"300 K": 15, "600 K": 47, "900 K": 85}, "doping_at_that_power_factor_per_cm3": {"300 K": 1e+21, "600 K": 1e+21, "900 K": 1e+21}, "seebeck_coefficient_at_that_power_factor_microvolt_per_K": {"300 K": 54, "600 K": 97, "900 K": 132}, "with_a_coefficient_of_at_least_100_microvolt_per_K": {"highest_power_factor_over_relaxation_time_1e10_W_per_m_K2_s": {"300 K": 3.6, "600 K": 45}, "doping_at_that_power_factor_per_cm3": {"300 K": 4e+19, "600 K": 9e+20}, "seebeck_coefficient_at_that_power_factor_microvolt_per_K": {"300 K": 104, "600 K": 100}}, "gap_of_these_bands_eV": 0.47}, "structure": {"origin_choice": 2, "cell": {"a": 3.521, "b": 3.928, "c": 9.026}, "sites": [["Ti", "2a", 0.25, 0.25, 0.0777], ["N", "2b", 0.25, 0.75, 0.0342], ["I", "2b", 0.25, 0.75, 0.6796]], "relaxed_in": "r²SCAN+rVV10", "starting_structure": "a measured one from the Crystallography Open Database"}, "ground_state": {"method": "r²SCAN+rVV10", "program": "dft", "energy_above_hull_meV_per_atom": 0, "magnetic_order": "none"}, "notes_on_the_results": {"notes": ["HSE06's levels were calculated at every k-point. A rough fit to them, from r²SCAN's bands, served only to choose the first of those k-points.", "The bands have a gap of 0.47 eV, against next to no gap or overlap in r²SCAN with spin–orbit coupling.", "Within 0.3 eV of their top, the valence bands have maxima at Γ (one valley).", "The sums count the calculated bands' states within 1.2 eV of the band edges, with BoltzTraP2's limit on the Fermi function's argument (fd._FD_XMAX) set to 60. For the second set, our script finds the mean squared velocity at each energy in bins of 0.005 meV, on up to eight randomly shifted k-meshes.", "BoltzTraP2 interpolated the bands from 564 k-points that symmetry leaves distinct, and misses further points near the edges by about 1 meV. The crystal's lattice planes lie up to 9.0 Å apart, so each k-point near a band edge was put on a line of 12 across the zone, at right angles to those planes. As a check, the sums were repeated with lines of half as many, and with a Fourier series that is smoother from one line to the next, each time with other random shifts. That changes the given tables of Seebeck coefficients and conductivities by 1% or less, with a coefficient's size taken as at least 86 μV/K and at most 500.", "The undoped crystal's own electrons and holes change the coefficient by 10 μV/K or more up to 10¹⁸ per cm³ at 600 K and up to 10¹⁹ at 900 K, and the second set's often at heavier doping and lower temperature too. Those values hang on the gap, and on giving electrons and holes the same relaxation time.", "The values without an axis are for grains of all orientations side by side. It can conduct under 5% as well along b and along c as it does at best, so the coefficient there is of little use, and a few carriers of the other sign can set it.", "The highest power factor is sought among the dopings of 10¹⁷ to 10²¹ per cm³ that give the coefficient the carriers' own sign, and leave the Fermi level within 0.5 eV of the gap. At 300, 600 and 900 K it is still rising at one of those limits. At 300 and 600 K its coefficient is under 100 μV/K in size, so the carriers' own conduction of heat would leave a poor thermoelectric.", "The remaining notes are on the crystal's structure and ground state.", "In r²SCAN+rVV10, a gap as narrow as this crystal's is often half the real one, or less."]}, "run_times": {"this_property": ["r²SCAN single point, 2 runs (6 atoms): 8 s (80 k-points) and 13 s (720 k-points) on 4 vCPUs (AMD EPYC).", "r²SCAN single point with band energies (6 atoms, 336 k-points, bands at 303 k-points): 7 s on 16 vCPUs (AMD EPYC).", "r²SCAN single point with band energies, 2 runs (6 atoms, 336 k-points): 9 s (bands at 4 k-points) and 14 s (bands at 15 k-points) on 4 vCPUs (AMD EPYC).", "r²SCAN+SOC single point with band energies, 7 runs (6 atoms, 432 k-points): from 11 s (bands at 16 k-points) to 16 s (bands at 64 k-points) on 16 vCPUs (AMD EPYC), summing to 94 s.", "Gaussian-process model of a hybrid's correction to the bands, 3 runs: 1 s each on 4 vCPUs (AMD EPYC), summing to 3 s.", "HSE06+SOC single point with band energies, 2 runs (6 atoms, 36 k-points, light settings): 44 s (bands at 28 k-points) and 45 s (bands at 20 k-points) on 16 vCPUs (AMD EPYC).", "HSE06+SOC single point with band energies, 2 runs (6 atoms, 36 k-points, light settings): 7.1 min (bands at 269 k-points) and 12 min (bands at 323 k-points) on 16 vCPUs (Intel Xeon).", "BoltzTraP2, band interpolation and Boltzmann transport, 3 runs (6 atoms, 4 bands): from 21 s (564 irreducible k-points) to 35 s (445 irreducible k-points) on 4 vCPUs (AMD EPYC), summing to 90 s.", "BoltzTraP2, band interpolation and search for valleys (6 atoms, 4 bands, 295 irreducible k-points): 18 s on 4 vCPUs (AMD EPYC).", "Together these used 6.1 vCPU-hours."]}}